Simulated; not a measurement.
{"formula": "Mg2ZnMoN4", "space_group": "I-42m", "property": "relaxed structure and formation energy", "method": {"name": "r²SCAN", "program": "dft", "known_error": "On compounds other than oxides and halides in our tests, it missed measured formation enthalpies by 0.06 eV per atom and volumes by 1.6% on average. Its competing phases and elements may have used one too. Put on one zero, their energies agreed within 0.13 meV per atom in nine of ten, but about one magnetic run in fifty ended in another state."}, "notes": ["A learned potential took the relaxation's first steps, and DFT finished it. No distortion of lower symmetry was looked for, except any that an order of spins or orbitals brings, so the crystal may be unstable against one.", "The hull is built from a list of measured and predicted phases of these elements, in the same method. Most of those were relaxed by a learned potential and then loosely by DFT, which in a few left the potential's cell as it was.", "In our tests the cohesive energies of 22 transition metals missed by 0.4 eV per atom on average, and a compound carries its elements' errors in proportion.", "The formation energy is relative to hcp Mg, hcp Zn, bcc Mo and N₂ molecules.", "Our list of phases has no other structure of this formula, so none was compared.", "The gap in r²SCAN is typically 20 to 30% too narrow, by our tests."], "structure": {"cell": {"a": 4.641, "c": 9.326}, "sites": [["Mg", "4d", 0, 0.5, 0.25], ["Zn", "2a", 0, 0, 0], ["Mo", "2b", 0, 0, 0.5], ["N", "8i", 0.2316, 0.2316, 0.3846]], "relaxed_in": "r²SCAN", "before_relaxation": {"source": "a calculated one from the Alexandria database", "space_group": "I-42m", "cell": {"a": 4.693, "c": 9.397}, "sites": [["Mg", "4d", 0, 0.5, 0.25], ["Zn", "2a", 0, 0, 0], ["Mo", "2b", 0, 0, 0.5], ["N", "8i", 0.2314, 0.2314, 0.3841]]}}, "values": {"formation_energy_eV_per_atom": -0.752, "energy_above_hull_meV_per_atom": 34, "cohesive_energy_eV_per_atom": 4.46, "band_gap_eV": 1.96, "gap_is_direct": false, "least_direct_gap_eV": 2.4, "density_g_per_cm3": 4.4, "volume_Å3_per_atom": 12.56, "magnetic_order": "none", "dimensions_of_bonding": 3, "is_polar": false, "nearest_neighbours_Å": {"Mo–N": 1.86, "Zn–N": 2.06, "Mg–N": 2.07}, "neighbours": {"Mg": "4 N at 2.07 Å [MgN₄ tetrahedron, angles 105 to 112°]", "Zn": "4 N at 2.06 Å [ZnN₄ tetrahedron, angles 106 to 117°]", "Mo": "4 N at 1.86 Å [MoN₄ tetrahedron]", "N": "1 Mo at 1.86 Å, 1 Zn at 2.06 Å and 2 Mg at 2.07 Å"}, "shortest_distances_of_other_pairs_Å": {"Mg–Mg": 3.28, "Zn–Mo": 3.28, "Mg–Zn": 3.29, "Mg–Mo": 3.29}, "lowest_mixture_of_other_formulas": [{"formula": "Mg3MoN4", "space_group": "Pmn2_1", "share_of_atoms": 0.667, "formation_energy_eV_per_atom": -1.0, "structure_is_from": "the Materials Project"}, {"formula": "Zn3MoN4", "space_group": "Pmn2_1", "share_of_atoms": 0.333, "formation_energy_eV_per_atom": -0.358, "structure_is_from": "the Materials Project"}], "energy_above_that_mixture_meV_per_atom": 34}, "notes_on_the_results": {"notes": ["Through its 4 N, Mg shares corners with 4 Mg (Mg–N–Mg 105°), 4 Zn and 4 Mo. Through its 4 N, Zn shares corners with 8 Mg and 4 Mo. Through its 4 N, Mo shares corners with 8 Mg and 4 Zn.", "No moments survive from a start with parallel spins.", "The band gap is indirect, from a point near k = (0.43, 0, 0) to the zone-boundary point k = (0, 0, 1). The least direct gap lies at the zone-boundary point k = (0, 0, 1). Here k is in the reciprocal axes of the conventional cell."]}, "run_times": {"relaxation_and_ground_state": ["The learned potential PET-MAD, first guess at the structure, which DFT may not use (8 atoms): 13 s on 4 vCPUs (AMD EPYC).", "r²SCAN single point, 2 runs (8 atoms): 8 s (5×5×5 k-mesh, spin-polarised) and 11 s (400 k-points) on 4 vCPUs (AMD EPYC).", "r²SCAN relaxation (8 atoms, 5×5×5 k-mesh, 5 steps): 12 s on 4 vCPUs (AMD EPYC).", "r²SCAN single point with band energies, 2 runs (8 atoms, 5×5×5 k-mesh): 8 s (bands at 10 k-points) and 11 s (bands at 70 k-points) on 4 vCPUs (AMD EPYC).", "Together these used 4.2 vCPU-minutes."]}}